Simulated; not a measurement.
{"formula": "Sc4C2As", "space_group": "Cmcm", "property": "electric field gradients and quadrupole couplings", "method": {"name": "r²SCAN", "program": "dft", "known_error": "In our tests on 74 crystals, none a known magnet or with a U, 83 quadrupole couplings lay typically 10% from the measured ones, but small ones can be far off, and in four salts with nearly degenerate d orbitals Fe's Mössbauer splittings were mostly 1.6 to 3 times too large."}, "notes": ["The gradients are for atoms at rest. Vzz is the tensor's principal value of largest size. A coupling is the size of eQVzz/h, for the isotope's tabulated quadrupole moment Q (Stone, IAEA, INDC(NDS)-0833, 2021). A site's number counts its element's sites in the structure's order.", "The gradients are those of the magnetic state, whose order, uneven filling of the orbitals or slight distortion can give a site a gradient or an asymmetry that the structure's symmetry forbids. Where it makes a site's atoms differ, the largest is given. An NQR line leaves out the hyperfine field of that order, which would split it.", "The remaining notes are on the crystal's structure and ground state.", "r²SCAN can give a metal moments that are too large, or that the real one lacks, and can choose the wrong order."], "caution": "Some of these results are doubtful; see the notes after them.", "structure": {"cell": {"a": 3.494, "b": 11.178, "c": 11.552}, "sites": [["Sc", "4a", 0, 0, 0], ["Sc", "4c", 0, 0.4307, 0.25], ["Sc", "8f", 0, 0.2626, 0.606], ["C", "8f", 0, 0.3656, 0.0599], ["As", "4c", 0, 0.1117, 0.25]], "relaxed_in": "r²SCAN", "starting_structure": "a calculated one from the Open Quantum Materials Database"}, "values": {"sites": {"Sc1": {"Vzz_1e21_V_per_m2": 9.12, "asymmetry": 0.02, "isotope": "45Sc", "quadrupole_coupling_size_MHz": 48.5, "highest_NQR_line_MHz": 10.4}, "Sc2": {"Vzz_1e21_V_per_m2": -6.24, "asymmetry": 0.23, "isotope": "45Sc", "quadrupole_coupling_size_MHz": 33.2, "highest_NQR_line_MHz": 7.07}, "Sc3": {"Vzz_1e21_V_per_m2": 0.95, "asymmetry": 0.55, "isotope": "45Sc", "quadrupole_coupling_size_MHz": 5.04, "highest_NQR_line_MHz": 1.05}, "C": {"Vzz_1e21_V_per_m2": -0.4, "asymmetry": 0.87}, "As": {"Vzz_1e21_V_per_m2": -7.94, "asymmetry": 0.13, "Vzz_axis": "along a", "isotope": "75As", "quadrupole_coupling_size_MHz": 59.7, "highest_NQR_line_MHz": 29.9}}}, "ground_state": {"method": "r²SCAN", "program": "dft", "energy_above_hull_meV_per_atom": 0, "magnetic_order": "antiferromagnetic", "kind_of_order_is_decided_in_this_method": false}, "notes_on_the_results": {"notes": ["By Löwdin's projections, As's p orbital along the axis of Vzz holds 1.42 electrons, and the two across it 1.39 each on average. These counts move charge from anions to cations, so they compare only between sites with like neighbours, and to about 0.03 electron. In our tests an imbalance of under 0.2 electron followed the gradient poorly.", "At Sc1, Sc2, Sc3 and C, a coarser mesh of k-points may change the gradient by up to a quarter, or by 0.04 × 10²¹ V/m² where it is small.", "Where the asymmetry is near 1, Vzz's sign and axis say little.", "The remaining notes are on the crystal's structure and ground state.", "The magnetic order is undecided, since the lowest states are too close to rank with confidence."]}, "run_times": {"this_property": ["r²SCAN single point with electric field gradients, 2 runs (14 atoms, spin-polarised): 70 s (450 k-points) and 2.1 min (900 k-points) on 16 vCPUs (AMD EPYC).", "r²SCAN single point (14 atoms, 450 k-points, spin-polarised): 83 s on 16 vCPUs (AMD EPYC).", "Together these used 74 vCPU-minutes."]}}